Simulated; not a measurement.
{"formula": "Sr4Te3S", "space_group": "P2/c", "property": "relaxed structure and formation energy", "method": {"name": "r²SCAN+rVV10", "program": "dft", "known_error": "On compounds with a large volume per atom in our tests, it missed measured formation enthalpies by 0.06 eV per atom and volumes by 1.7% on average. Its competing phases and elements may have used any of our builds. Put on one zero, their energies agreed within 0.13 meV per atom in nine of ten, but about one magnetic run in fifty ended in another state."}, "notes": ["A learned potential took the relaxation's first steps, and DFT finished it. No distortion of lower symmetry was looked for, except any that an order of spins or orbitals brings, so the crystal may be unstable against one.", "The values with spin–orbit coupling rest on a further run, with no atom moved. All the others leave it out.", "The hull is built from a list of measured and predicted phases of these elements, in the same method. Most of those were relaxed by a learned potential and then loosely by DFT, which in a few left the potential's cell as it was.", "A label such as Sr1 counts that element's sites, in the structure's order.", "The formation energy is relative to fcc Sr (ferromagnetic in r²SCAN+rVV10, unlike the real metal; the moments lower that metal by about 8 meV per Sr atom), trigonal Te and orthorhombic S₈.", "Our list of phases has no other structure of this formula, so none was compared.", "The gap in r²SCAN+rVV10 is typically 20 to 30% too narrow, by our tests.", "With spin–orbit coupling a gap in r²SCAN+rVV10 is usually too narrow, so it needn't be nearer the real one than the gap without."], "values": {"formation_energy_eV_per_atom": -2.114, "energy_above_hull_meV_per_atom": 38, "cohesive_energy_eV_per_atom": 4.41, "band_gap_eV": 2.07, "gap_is_direct": true, "least_direct_gap_eV": 2.07, "density_g_per_cm3": 4.6, "volume_Å3_per_atom": 34.51, "magnetic_order": "none", "formation_energy_with_spin_orbit_eV_per_atom": -2.108, "band_gap_with_spin_orbit_eV": 1.84, "least_direct_gap_with_spin_orbit_eV": 1.84, "dimensions_of_bonding": 3, "is_polar": false, "nearest_neighbours_Å": {"Sr–S": 3.11, "Sr–Te": 3.22}, "neighbours": {"Sr1": "1 S at 3.16 Å and 5 Te at 3.22 to 3.39 Å [SrSTe₅ octahedron]", "Sr2": "2 S at 3.11 and 3.12 Å and 4 Te at 3.24 to 3.40 Å [SrS₂Te₄ octahedron, angles 86 to 94°]", "Te1": "6 Sr (2 at 3.22, 2 at 3.36 and 2 at 3.39 Å)", "Te2": "6 Sr (2 at 3.24, 2 at 3.25 and 2 at 3.40 Å)", "Te3": "6 Sr (2 at 3.26, 2 at 3.28 and 2 at 3.29 Å)", "S": "6 Sr (2 at 3.11, 2 at 3.12 and 2 at 3.16 Å)"}, "lowest_mixture_of_other_formulas": [{"formula": "SrTe", "space_group": "Fm-3m", "share_of_atoms": 0.75, "formation_energy_eV_per_atom": -2.04, "structure_is_from": "the Materials Project"}, {"formula": "SrS", "space_group": "Fm-3m", "share_of_atoms": 0.25, "formation_energy_eV_per_atom": -2.489, "structure_is_from": "the Materials Project"}], "energy_above_that_mixture_meV_per_atom": 38}, "structure": {"cell": {"a": 7.985, "b": 9.22, "c": 7.958, "beta": 109.52}, "sites": [["Sr", "4g", 0.2563, 0.1359, 0.0113], ["Sr", "4g", 0.2687, 0.3846, 0.4962], ["Te", "2e", 0, 0.1262, 0.25], ["Te", "2e", 0, 0.6234, 0.25], ["Te", "2f", 0.5, 0.8734, 0.25], ["S", "2f", 0.5, 0.3792, 0.25]], "relaxed_in": "r²SCAN+rVV10", "before_relaxation": {"source": "a calculated one from the Alexandria database", "space_group": "P2/c", "cell": {"a": 8.055, "b": 9.303, "c": 8.022, "beta": 109.52}, "sites": [["Sr", "4g", 0.2561, 0.1359, 0.0115], ["Sr", "4g", 0.2689, 0.3851, 0.4959], ["Te", "2e", 0, 0.1265, 0.25], ["Te", "2e", 0, 0.6237, 0.25], ["Te", "2f", 0.5, 0.8732, 0.25], ["S", "2f", 0.5, 0.3796, 0.25]]}}, "notes_on_the_results": {"notes": ["Through its 5 Te and 1 S, Sr1 shares edges with 12 Sr, and corners with 6 Sr (Sr–S/Te–Sr 177°). Through its 4 Te and 2 S, Sr2 shares edges with 12 Sr, and corners with 6 Sr (Sr–S/Te–Sr 177 to 178°).", "No moments survive from a start with parallel spins.", "The band gap is direct, at Γ."]}, "run_times": {"relaxation_and_ground_state": ["The learned potential PET-MAD, first guess at the structure, which DFT may not use (16 atoms): 13 s on 4 vCPUs (Intel Xeon).", "r²SCAN+rVV10 single point, 2 runs (16 atoms, 16 k-points): 12 s and 25 s (spin-polarised) on 4 vCPUs (AMD EPYC).", "r²SCAN+rVV10 single point (16 atoms, 72 k-points): 13 s on 16 vCPUs (AMD EPYC).", "r²SCAN+rVV10 relaxation (16 atoms, 16 k-points, 4 steps): 9 s on 16 vCPUs (AMD EPYC).", "r²SCAN+rVV10 single point with band energies, 2 runs (16 atoms, 16 k-points): 12 s (bands at 20 k-points) and 17 s (bands at 70 k-points) on 16 vCPUs (AMD EPYC).", "r²SCAN+rVV10+SOC single point with band energies, 2 runs (16 atoms, 16 k-points): 25 s (bands at 11 k-points) and 32 s (with a search for the band edges over many further k-points) on 16 vCPUs (AMD EPYC).", "Together these used 32 vCPU-minutes."]}}